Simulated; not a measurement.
{"formula": "KNdP4O12", "space_group": "P2_1", "property": "piezoelectric response", "method": {"name": "r²SCAN, from the Berry phases and stresses of strained cells, the Born charges and the vibrations at Γ, at 0 K", "program": "our DFT code", "known_error": "In our tests of r²SCAN on three crystals like wurtzite, d₃₃ was 2 to 20% from the measured one, and a soft crystal's coefficients, or those whose electrons' and atoms' parts largely cancel, can be much further off; none of those tests used our PAW files with 4f in the core."}, "notes": ["The coefficients are the independent ones of one domain, in Voigt's notation, with x along a and y in the plane of a and b. e is for a held strain, and d for a free crystal. Both change sign in the inverted crystal.", "The remaining notes are on the crystal's structure and ground state.", "Nd is calculated as trivalent, with its 4f electrons held in the core, so their moment and levels are left out. Its PAW file is pslibrary's, regenerated with an added f projector that was set by agreement with VASP.", "The gap in r²SCAN is usually too narrow, but the 4f levels that are left out, above all Pr's and Tb's, can really lie inside a wide gap, and make the real one narrower still."], "values": {"largest_longitudinal_e_C_per_m2": 0.33, "largest_longitudinal_d_pC_per_N": 4.4, "largest_shear_d_pC_per_N": 5.7, "size_of_hydrostatic_d_pC_per_N": 3.8, "largest_longitudinal_g_mV_m_per_N": 69.7, "largest_thickness_coupling_k2_percent": 1.9, "largest_shear_thickness_coupling_k2_percent": 1.4, "largest_clamped_film_e31f_C_per_m2": 0.25, "largest_harvesting_figure_GPa": 0.98, "e_C_per_m2": {"e14": 0.11, "e16": -0.04, "e21": 0.12, "e22": 0.33, "e23": -0.05, "e25": 0.14, "e34": 0.09, "e36": 0.05}, "d_pC_per_N": {"d14": 3.8, "d16": -0.7, "d21": 1.9, "d22": 4.4, "d23": -2.4, "d25": 3.8, "d34": 3.1, "d36": 1.3}, "elastic_constants_GPa": {"C11": 88.0, "C12": 16.7, "C13": 36.0, "C22": 92.7, "C23": 29.0, "C33": 100, "C44": 29.3, "C55": 51.7, "C66": 41.2, "C15": -7.3, "C25": -10.8, "C35": 0.0, "C46": -3.2}}, "structure": {"cell": {"a": 7.301, "b": 8.473, "c": 8.022, "beta": 91.95}, "sites": [["K", "2a", 0.2305, 0.0117, 0.2798], ["Nd", "2a", 0.2649, 0.6967, 0.7572], ["P", "2a", 0.0659, 0.0732, 0.901], ["P", "2a", 0.121, 0.4435, 0.3973], ["P", "2a", 0.3979, 0.2755, 0.8963], ["P", "2a", 0.501, 0.5486, 0.3803], ["O", "2a", 0.0365, 0.2896, 0.3501], ["O", "2a", 0.0424, 0.5793, 0.2753], ["O", "2a", 0.0648, 0.604, 0.9641], ["O", "2a", 0.1099, 0.501, 0.5716], ["O", "2a", 0.1841, 0.9316, 0.9258], ["O", "2a", 0.1871, 0.228, 0.874], ["O", "2a", 0.331, 0.9488, 0.6127], ["O", "2a", 0.3298, 0.4353, 0.3448], ["O", "2a", 0.4162, 0.4356, 0.823], ["O", "2a", 0.4622, 0.2458, 0.0718], ["O", "2a", 0.4696, 0.6499, 0.5285], ["O", "2a", 0.4914, 0.652, 0.2144]], "relaxed_in": "r²SCAN", "starting_structure": "a measured one from the Crystallography Open Database"}, "ground_state": {"method": "r²SCAN", "program": "our DFT code", "energy_above_hull_meV_per_atom": 0, "magnetic_order_without_4f_moments": "none"}, "notes_on_the_results": {"notes": ["The longitudinal e is largest in size along b, at +0.33 C/m². Of that, −0.05 comes from the electrons with the atoms held, and +0.38 from the atoms' shifts.", "A plate's most nearly longitudinal thickness vibration has a coupling k² of up to 1.9%, with the plate's normal along b. Along it, the static permittivity with the cell held is 6.8, and the stiffness against stretching is 93 GPa. A shear thickness vibration's k² is up to 1.4%, with the normal along (x, y, z) = (0.00, 0.68, 0.73). Its motion is along (x, y, z) = (0.29, 0.74, −0.61), with an e of 0.16 C/m² in size and a stiffness at zero field of 32.3 GPa. The static permittivity along that normal is 6.4.", "In a film that its substrate holds in the plane, the transverse coefficient e₃₁,f, which is the charge on its faces for a stretch in the plane, is up to 0.25 C/m² in size, with the film's normal along b. With that normal, e₃₁,f is −0.25 C/m² for a stretch along (x, y, z) = (−0.49, 0.00, 0.87), against +0.16 for one across that. Of the −0.25, −0.02 comes from the electrons with the atoms held, and −0.23 from the atoms' shifts, to which the vibration at 67 cm⁻¹ (51% K, 28% O and 14% P, by kinetic energy) gives −0.24. The harvesting figure e₃₁,f²/ε is up to 0.98 GPa, with the normal along b, where the film's relative permittivity is 7.0.", "In size, the largest longitudinal d is 4.4 pC/N, along b. The largest voltage coefficient g of a plate with electrodes on its faces, which is d over the free crystal's permittivity, both along its normal, is 69.7 mV m/N, along b. The largest shear coefficient of any cut is 5.7 pC/N in size, with the field along b, and the shear in the plane normal to the field. The hydrostatic coefficient, which is the polarisation that an equal pressure on all sides gives, is 3.8 pC/N in size. For a field along the polar axis, in whichever sense gives the larger result, the least of the three principal strain coefficients is −3.1 pC/N."]}, "run_times": {"this_property": ["Our DFT code, r²SCAN DFPT Γ-point phonons, permittivity and Born charges with their ground state (36 atoms, 24 k-points): 46 min on 16 vCPUs (Intel Xeon).", "Our DFT code, r²SCAN single point with Berry-phase polarisation, 9 runs (36 atoms, 36 k-points): 10 to 41 s each on 16 vCPUs, summing to 4.0 min.", "Together these used 13 vCPU-hours."]}}